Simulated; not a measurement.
{"defect": "a vacancy of O", "passivant": "Cl", "place": "0.2 Å into the monoclinic HfO₂ from interface 1, monoclinic HfO₂(001) under amorphous SiO₂", "stack": "monoclinic HfO₂(001) on amorphous SiO₂", "series": ["the passivants of one O vacancy (at O227, a vacancy of O) in a stack of monoclinic HfO₂(001) on amorphous SiO₂, by the passivant"], "model": "The clean cell has 267 atoms and is 11.5 × 11.6 Å in the plane. It repeats 13 Å of monoclinic HfO₂ and 14 Å of amorphous SiO₂, with no vacuum. The periodic stack has 13 Å of monoclinic HfO₂(001), at its own lattice, and 14 Å of amorphous SiO₂, with two abrupt interfaces and no hydrogen. The glass was melted and quenched between the crystal's faces, with springs to keep the crystal whole, on the learned potential NEP89, and then annealed on the learned potential PET-MAD, while a restraint kept the layers from polarising along the normal. This one was chosen from 8 that r²SCAN relaxed, by their energies, gaps, built-in fields and odd coordinations. r²SCAN aged it by keeping whichever of 377 local disturbances lowered it, and relaxed its atoms and its period. It is one model of many possible local structures.", "method": "Plane-wave PAW DFT in our DFT code, with waves that fade out about a cutoff of 510 eV and end at 561, the one k-point (¼, ¼, ¼) and 0.01 eV of Gaussian smearing. The meta-GGA r²SCAN and the screened hybrid HSE06 each relaxed all the atoms, at a fixed lattice. The learned potential PET-MAD, which knows no charge, relaxed 44 starts of the bare defect and 46 with the passivant, and proposed their forms. Rough neutral single points, and then the relaxed states' orbitals, suggested which charges could be stable with the Fermi level between about -0.5 and 6.9 eV on HSE06's scale below. No charge past ±4 was tried, nor past ±2 in a cell that differs from the clean one only by an O atom or an added H. r²SCAN relaxed the likeliest forms, and any that were built by rule, with the charge +2, +1, 0, −1 or −2 when bare and +3, +2, +1, 0, −1, −2, −3 or −4 with the passivant. In each charge that the bare defect or the passivated one held, it also relaxed any new form among the lowest two that another learned potential found from those forms and 32 or more distortions. For the bare and the passivated defect that search had two rounds, whose starts and forms are counted together, repeats included. The second had more and other distortions, and handed up to twice as many forms to r²SCAN. HSE06 relaxed the lowest of them, and further starts. Each charge's lowest state was then solved again with a free spin and a search for lower electronic states. A charge counts only if it stays at the defect, and its periodic images are removed by this study's own solution of Komsa and Pasquarello's model for layered dielectrics. The single points are only of the charges that HSE06 holds. So small a cell can't show a shallow level. A layer's band edges are calculated apart, in the same functional on a k-mesh, and lined up by the potential at its inner atoms. They are the bulk material's, and lack a thin layer's confinement, though a monolayer's are those of the lone sheet. A crystal's have r²SCAN's shift from spin–orbit coupling, which nothing else has, and a glass's lie in the tails of its bands. No energy has vibrations or temperature.", "known_errors": "Against 10 measured activation energies of H₂'s reaction with dangling bonds and of the H's loss, with zero-point terms, HSE06 was 0.35 eV off on average (16% of their size). That missed our marks, but beat predicting no change between like cases. The others' mean misses were: HISS 0.36 eV (17%), r²SCAN 0.39 eV (18%). At the Si and Ge of a channel, its barriers counted from H₂ in the gas were on average 0.33 eV too low (21%), and its energies to free an H atom 0.48 eV too high (18%). Some of the measured barriers count from H₂ dissolved in the oxide, which could move that first error by 0.1 eV (6%) either way. Those are all in Si, SiGe, SiC or SiO₂, and no other material's, passivant's or step's energy was checked. r²SCAN's anharmonic X–H stretches were on average 2.6% from 12 measured ones, some of them on free surfaces. That failed our check, as it did no better between like cases than predicting no change. Against 10 measured levels of dangling bonds at Si and SiC under SiO₂, HSE06 was 0.58 eV off on average (28% of the gap). That failed our check, as it did no better between like cases than predicting no change. On Si its +1/0 levels were on average 0.31 eV too low (28%), and its 0/−1 levels 0.13 eV too high (12%). On SiC those of a C adatom over a second-layer C, which may not be the measured centre, were 2.01 eV too high (62%). Against 46 measured levels of main-group defects in bulk crystals, placed in the middle of such stacks' channels, HSE06 gave a value for 43, and was 0.13 eV off on average (7% of the gap). That missed our marks, but beat predicting no change between like cases. Against 24 measured levels of transition metals placed likewise, HSE06 was 0.18 eV off on average (13% of the gap). That passed our check. Against 9 measured levels in insulators, which are less surely assigned, HSE06 gave a value for 7, and was 0.54 eV off on average (8% of the insulator's calculated gap), mostly too low. That missed our marks, but beat predicting no change between like cases. Against 36 measured valence offsets at insulators, HSE06 was 0.73 eV off on average (36% of their size), mostly too low. That missed our marks, but beat predicting no change between like cases. HSE06's isotropic hyperfine couplings were a median of 22% from 9 measured ones. That missed our marks, but beat predicting no change between like cases. This stack's HSE06 barrier for holes from monoclinic HfO₂ into amorphous SiO₂, as a mean over its interfaces, is 0.44 eV (43%) under the median of 2 laboratories' measurements. A 4×4 k-mesh moved r²SCAN's formation energies of seven defects by up to 0.03 eV (about 1%) in a stack on Si that is 12 Å wide, and a Si vacancy's by 0.18 eV (about 5%) in one of 11 Å. The search for forms had one round unless the method says two, and it can miss a lower one, above all in a glass. After one round, a harder search put some charge over 0.1 eV lower in r²SCAN in 18 of 70 random defects, by 0.55 eV on average (19% of those formation energies) and up to 1.3. After two, a third round did so in 8 of 50 others, by 0.47 eV on average (23% of those formation energies) and up to 1.0. A state with fewer than two unpaired electrons had our DFT code's light search for lower electronic states, and its standard one lowered none of 180 such states. In 139 defects, VASP's r²SCAN levels on the same structures differed by 0.02 eV on average (0.8% of the first layer's HSE06 gap). In 73 cases drawn at random, a wider search from another seed found a passivated form over 0.1 eV lower in r²SCAN for 21, by up to 3.44 eV (74% of its binding energy). In 69 cases, VASP's r²SCAN binding energy on the same structures differed by 0.03 eV on average (0.5%).", "notes": ["In HSE06's charge +1, 0 and −1 the passivated vacancy has moved or spread, by the test that the bare one has. Such a charge's energies and levels include that rearrangement.", "Where a charge has rebonded, that goes into its binding and reaction energies too.", "Bare: In r²SCAN the search found a lower electronic state for charge −2, whose energy is given without a relaxation of its own.", "Bare: In HSE06's charge +2 every held start rebonded, so that the defect left the site at which it was made, or spread into the glass. A level to a charge that stayed includes that rearrangement, which needn't be undone when the carrier returns.", "Bare: In charge +2 the atoms ended in different forms in HSE06 and r²SCAN, so part of their difference is one of structure.", "Bare: At a level outside the gap of monoclinic HfO₂, one of the two charges would in time give its carrier to those bands. It stays at the defect here, since this thin cell's gap is wider or its own atoms hold it.", "With the passivant: In HSE06 these atoms have left their sites in the clean stack, by up to 2.2 Å: in charge +1, 0 and −1, Cl268 and O138. The energies and levels of such a charge include that rearrangement.", "With the passivant: The defect may have further levels in its own layer's wider gap, since a charge whose orbital lies in the bands of monoclinic HfO₂ can't be kept on it here.", "With the passivant: In charge +1 it lies 0.9 Å into the amorphous SiO₂ from interface 1, monoclinic HfO₂(001) under amorphous SiO₂.", "With the passivant: In charge 0 it lies 1.0 Å into the amorphous SiO₂ from interface 1, monoclinic HfO₂(001) under amorphous SiO₂.", "With the passivant: In charge −1 it lies 1.2 Å into the amorphous SiO₂ from interface 1, monoclinic HfO₂(001) under amorphous SiO₂."], "conventions": "Edges, levels and orbitals count from each functional's own valence edge of monoclinic HfO₂, where that layer comes nearest to the bare defect. A built-in field makes that edge vary with depth, which moves any energy that changes the charge. A binding energy is what it takes to remove the passivant, and a reaction energy is negative where passivation gives energy off. An energy at an edge or at mid-gap has the Fermi level there in monoclinic HfO₂, and each defect in its lowest held charge. Atoms keep their numbers in the clean stack, added ones follow those, and z runs across the layers. Each near atom is at its periodic image nearest the defect, so a bond may cross the cell's edge. An IAO charge is an atom's charge in our DFT code's intrinsic atomic orbitals.", "band_edges_eV": {"HSE06": {"monoclinic HfO₂": {"valence": 0.0, "conduction": 5.68}, "amorphous SiO₂": {"valence": -0.54, "conduction": 6.93}}, "HISS": {"monoclinic HfO₂": {"valence": 0.0, "conduction": 6.51}, "amorphous SiO₂": {"valence": -0.62, "conduction": 7.92}}, "TASK": {"monoclinic HfO₂": {"valence": 0.0, "conduction": 5.51}, "amorphous SiO₂": {"valence": -0.47, "conduction": 8.03}}, "r²SCAN": {"monoclinic HfO₂": {"valence": 0.0, "conduction": 4.58}, "amorphous SiO₂": {"valence": -0.45, "conduction": 5.92}}, "G₀W₀ from HSE06, in the bulk crystal, on HSE06's scale, with no like correction to the defect's levels": {"known_error": "G₀W₀'s edges aren't shown to be better than the hybrids'. It has no vertex terms or vibrations, its gap of Si is 1.41 eV, or 26% over the 1.12 measured at room temperature, and a start from r²SCAN made seven crystals' gaps 6 to 15% narrower.", "monoclinic HfO₂": {"valence": -0.84, "conduction": 5.76}}}, "binding_energy_eV": {"against a free Cl atom": {"with both in charge +1": {"HSE06": 4.75, "r²SCAN": 4.87}, "with both in charge 0": {"HSE06": 2.61, "HISS": 2.65, "r²SCAN": 2.87}, "with both in charge −1": {"HSE06": 3.97, "HISS": 3.98, "r²SCAN": 4.18}, "at the valence edge": {"HSE06": -1.66, "HISS": -2.27}, "at mid-gap": {"HSE06": 1.18, "HISS": 0.98}, "at the conduction edge": {"HSE06": 3.86, "HISS": 3.76, "r²SCAN": 4.18}}}, "reaction_energy_at_mid-gap_eV": {"exchanging atoms with Cl₂ molecules": {"HSE06": 0.13, "HISS": 0.22}, "from HCl, giving off 1/2 H₂": {"HSE06": 1.1, "HISS": 1.24}}, "effect on the gap of monoclinic HfO₂": {"bare, it has a deep level in the gap, with a charge that has rebonded; with the passivant, it has a deep level in the gap": ["HSE06", "HISS", "TASK", "r²SCAN"]}, "lowest_held_charges_as_the_Fermi_level_rises_through_that_gap": {"bare": {"HSE06": ["+2", "0", "−1", "−2"], "HISS": ["+2", "0", "−1", "−2"], "TASK": ["+2", "0", "−1"], "r²SCAN": ["+2", "0", "−1"]}, "passivated": {"HSE06": ["+1", "−1"], "HISS": ["+1", "−1"], "TASK": ["+1", "−1"], "r²SCAN": ["+1", "−1"]}}, "charge_transition_levels_eV": {"bare": {"+2/+1, which are never the lowest together in HSE06": {"HSE06": 6.41, "HISS": 7.07, "TASK": 6.78}, "+2/0": {"HSE06": 4.54, "HISS": 5.19, "TASK": 4.63, "r²SCAN": 3.39}, "+1/0, which are never the lowest together in HSE06": {"HSE06": 2.66, "HISS": 3.3, "TASK": 2.47, "r²SCAN": 1.97}, "0/−1": {"HSE06": 5.32, "HISS": 6.02, "TASK": 4.92, "r²SCAN": 4.47}, "−1/−2": {"HSE06": 5.57, "HISS": 6.29, "TASK": 5.62, "r²SCAN": 4.79}}, "passivated": {"+1/0, which are never the lowest together in HSE06": {"HSE06": 4.81, "HISS": 5.45, "TASK": 4.46, "r²SCAN": 3.97}, "+1/−1": {"HSE06": 4.38, "HISS": 5.07, "TASK": 4.03, "r²SCAN": 3.56}, "0/−1, which are never the lowest together in HSE06": {"HSE06": 3.96, "HISS": 4.69, "TASK": 3.6, "r²SCAN": 3.15}}}, "agreement_of_the_functionals": {"spread_of_the_binding_energy_at_mid-gap": "1.38 eV, or 117% of HSE06's binding energy", "all_give_the_reaction_with_the_elements_one_sign": false}, "bare_at_mid-gap_in_HSE06": [{"charge": "+2", "net_spin_moment_mu_B": 0, "atoms": [{"atom": "Si152", "bonds_angstrom": {"O145": 1.59, "O237": 1.622, "O265": 1.639, "O233": 1.662}, "bond_angles_degrees": [96.3, 103.7, 104.7, 109.6, 114.4, 124.2], "iao_charge": 1.78, "iao_charge_in_the_clean_stack": 1.76}, {"atom": "Hf46", "bonds_angstrom": {"O249": 1.921, "O145": 2.011, "O122": 2.026, "O149": 2.136, "O118": 2.19, "O106": 2.344}, "iao_charge": 1.57, "iao_charge_in_the_clean_stack": 1.56}, {"atom": "Hf41", "bonds_angstrom": {"O105": 2.038, "O130": 2.073, "O94": 2.085, "O138": 2.133, "O116": 2.18, "O233": 2.251, "O265": 2.477}, "iao_charge": 1.59, "iao_charge_in_the_clean_stack": 1.59}, {"atom": "Hf36", "bonds_angstrom": {"O88": 1.98, "O92": 2.051, "O73": 2.083, "O106": 2.09, "O122": 2.116, "O62": 2.199}, "iao_charge": 1.53, "iao_charge_in_the_clean_stack": 1.55}, {"atom": "O117", "bonds_angstrom": {"Hf45": 2.076, "Hf47": 2.084, "Hf31": 2.449}, "bond_angles_degrees": [99.1, 121.5, 125.5], "iao_charge": -0.84, "iao_charge_in_the_clean_stack": -0.84}, {"atom": "O145", "bonds_angstrom": {"Si152": 1.59, "Hf46": 2.011}, "bond_angles_degrees": [142.3], "iao_charge": -0.86, "iao_charge_in_the_clean_stack": -0.86}, {"atom": "Hf42", "bonds_angstrom": {"O241": 1.92, "O122": 1.976, "O92": 2.052, "O244": 2.078, "O114": 2.144, "O109": 2.317}, "iao_charge": 1.52, "iao_charge_in_the_clean_stack": 1.53}, {"atom": "O233", "bonds_angstrom": {"Si152": 1.662, "Hf48": 2.119, "Hf41": 2.251}, "bond_angles_degrees": [102.4, 105.5, 143.0], "iao_charge": -0.87, "iao_charge_in_the_clean_stack": -0.86}], "distances_across_the_defect_angstrom": {"Si152–Hf41": 3.07, "Si152–Hf46": 3.41, "Hf46–Hf41": 4.19}, "new_bonds_angstrom": {"Hf41–O138": 2.13, "Hf41–O233": 2.25, "Hf46–O145": 2.01, "Hf48–O244": 2.27, "Si152–O265": 1.64}, "broken_bonds_angstrom": {"Hf36–O117": 2.85, "Hf41–O145": 3.65, "Hf42–O233": 4.14, "Hf45–O138": 4.01, "Hf47–O265": 4.68, "Hf48–O145": 3.96, "Hf49–O244": 3.57}, "largest_move_of_a_host_atom_angstrom": {"within 5 Å": 3.01, "beyond": 0.58}, "included_correction_for_periodic_images_eV": 0.21}], "passivated_in_HSE06": [{"charge": "+1", "net_spin_moment_mu_B": 0, "atoms": [{"atom": "Cl268", "bonds_angstrom": {"Si152": 2.058, "Hf46": 2.669}, "bond_angles_degrees": [113.5], "iao_charge": -0.15}, {"atom": "Hf36", "bonds_angstrom": {"O88": 1.968, "O92": 2.012, "O73": 2.097, "O106": 2.127, "O122": 2.136, "O62": 2.252}, "iao_charge": 1.55, "iao_charge_in_the_clean_stack": 1.55}, {"atom": "O117", "bonds_angstrom": {"Hf45": 2.088, "Hf47": 2.122, "Hf31": 2.275}, "bond_angles_degrees": [102.3, 122.2, 123.9], "iao_charge": -0.83, "iao_charge_in_the_clean_stack": -0.84}, {"atom": "Hf41", "bonds_angstrom": {"O105": 2.006, "O130": 2.053, "O94": 2.083, "O138": 2.108, "O116": 2.159, "O145": 2.177}, "iao_charge": 1.56, "iao_charge_in_the_clean_stack": 1.59}, {"atom": "O265", "bonds_angstrom": {"Si152": 1.609, "Si166": 1.655}, "bond_angles_degrees": [127.1], "iao_charge": -0.92, "iao_charge_in_the_clean_stack": -0.84}, {"atom": "Hf45", "bonds_angstrom": {"O249": 1.964, "O124": 2.027, "O255": 2.045, "O117": 2.088, "O98": 2.103, "O106": 2.272}, "iao_charge": 1.53, "iao_charge_in_the_clean_stack": 1.57}, {"atom": "O138", "bonds_angstrom": {"Si166": 1.668, "Hf41": 2.108, "Hf47": 2.329}, "bond_angles_degrees": [101.8, 110.5, 147.7], "iao_charge": -0.88, "iao_charge_in_the_clean_stack": -0.86}, {"atom": "Hf47", "bonds_angstrom": {"O241": 1.912, "O245": 1.982, "O129": 2.051, "O117": 2.122, "O138": 2.329, "O105": 2.631}, "iao_charge": 1.61, "iao_charge_in_the_clean_stack": 1.64}], "new_bonds_angstrom": {"Hf41–O138": 2.11, "Hf46–Cl268": 2.67, "Si152–O265": 1.61, "Si152–Cl268": 2.06, "Si189–O233": 1.8}, "broken_bonds_angstrom": {"Hf36–O117": 2.93, "Hf41–O265": 2.85, "Hf45–O138": 4.08, "Hf47–O265": 4.81, "Si152–O233": 3.07}, "largest_move_of_a_host_atom_angstrom": {"within 5 Å": 2.42, "beyond": 2.13}, "included_correction_for_periodic_images_eV": -0.01, "near_atoms_angstrom": {"Cl268": [0.02, 0.0, -0.06], "Si152": [-0.35, 2.01, 0.25], "O211": [2.08, -0.76, 1.46], "Hf46": [1.64, -0.47, -2.12], "O233": [-2.44, 0.33, -1.24], "O232": [-2.57, 0.32, 1.24], "O265": [1.1, 2.67, 0.02], "O237": [-0.95, 2.18, 1.72], "O122": [-0.18, -0.77, -2.89], "O145": [-1.15, 2.6, -1.04], "O249": [1.86, -2.15, -1.23], "O197": [0.18, -2.64, 1.73], "O149": [3.04, 0.35, -0.82], "Si163": [1.53, -2.02, 2.32], "Si161": [3.38, -0.48, 0.54], "Hf42": [-2.15, -1.31, -2.46], "Si151": [-2.27, 1.41, 2.37], "O241": [-1.62, -3.02, -1.73], "Hf41": [0.14, 3.57, -2.5], "Si166": [1.51, 4.26, 0.21], "O94": [0.56, 2.24, -4.04], "O106": [2.1, -1.73, -3.79], "O245": [-0.7, -4.66, 0.34], "O116": [-1.75, 3.15, -3.45], "Hf45": [2.58, -3.5, -2.46], "Hf36": [0.19, -1.81, -4.72], "O138": [0.53, 4.95, -0.95], "O130": [2.18, 3.68, -2.74], "Hf47": [-0.82, -4.75, -1.64], "O117": [0.67, -4.14, -3.01], "O92": [-1.75, -2.2, -4.34], "O88": [-0.23, -0.06, -5.52], "O124": [4.47, -2.97, -2.95], "O255": [3.53, -4.86, -1.25], "O105": [-0.17, 5.19, -3.65], "O129": [-2.5, -5.67, -2.39], "O62": [1.69, -1.44, -6.36], "O73": [0.21, -3.55, -5.89], "O98": [2.87, -4.63, -4.21], "Hf31": [1.08, -5.26, -4.95]}}, {"charge": "0", "net_spin_moment_mu_B": 1, "atoms": [{"atom": "Cl268", "bonds_angstrom": {"Si152": 2.053, "Hf46": 2.668}, "bond_angles_degrees": [108.6], "iao_charge": -0.14}, {"atom": "Hf41", "bonds_angstrom": {"O130": 2.059, "O94": 2.136, "O138": 2.15, "O116": 2.161, "O105": 2.196, "O145": 2.21, "O265": 2.672}, "iao_charge": 1.36, "iao_charge_in_the_clean_stack": 1.59}, {"atom": "Hf46", "bonds_angstrom": {"O249": 1.965, "O122": 2.013, "O149": 2.102, "O118": 2.125, "O106": 2.214, "Cl268": 2.668}, "iao_charge": 1.33, "iao_charge_in_the_clean_stack": 1.56}, {"atom": "Hf36", "bonds_angstrom": {"O88": 1.975, "O92": 2.02, "O73": 2.103, "O122": 2.107, "O106": 2.111, "O62": 2.27}, "iao_charge": 1.54, "iao_charge_in_the_clean_stack": 1.55}, {"atom": "O117", "bonds_angstrom": {"Hf45": 2.094, "Hf47": 2.112, "Hf31": 2.271}, "bond_angles_degrees": [104.2, 117.3, 124.7], "iao_charge": -0.83, "iao_charge_in_the_clean_stack": -0.84}, {"atom": "Hf45", "bonds_angstrom": {"O249": 1.949, "O124": 2.039, "O255": 2.065, "O117": 2.094, "O98": 2.15, "O106": 2.255}, "iao_charge": 1.53, "iao_charge_in_the_clean_stack": 1.57}, {"atom": "O138", "bonds_angstrom": {"Si166": 1.658, "Hf41": 2.15, "Hf47": 2.275}, "bond_angles_degrees": [106.0, 106.1, 147.9], "iao_charge": -0.88, "iao_charge_in_the_clean_stack": -0.86}, {"atom": "Hf47", "bonds_angstrom": {"O241": 1.933, "O245": 2.009, "O129": 2.057, "O117": 2.112, "O138": 2.275, "O105": 2.514}, "iao_charge": 1.61, "iao_charge_in_the_clean_stack": 1.64}], "new_bonds_angstrom": {"Hf41–O138": 2.15, "Hf46–Cl268": 2.67, "Si152–O265": 1.62, "Si152–Cl268": 2.05, "Si189–O233": 1.79}, "broken_bonds_angstrom": {"Hf36–O117": 2.87, "Hf45–O138": 4.16, "Hf47–O265": 4.71, "Si152–O233": 3.08}, "largest_move_of_a_host_atom_angstrom": {"within 5 Å": 2.38, "beyond": 2.15}, "hirshfeld_spins": {"Hf41": 0.36, "Hf46": 0.29}, "hyperfine_couplings_MHz": [{"atom": "Hf41", "isotope": "Hf-177", "isotropic": 220.4, "principal_values": [205.7, 213.1, 242.3]}, {"atom": "Hf46", "isotope": "Hf-177", "isotropic": 146.3, "principal_values": [131.4, 135.5, 171.9]}, {"atom": "O94", "isotope": "O-17", "isotropic": -19.4, "principal_values": [-31.0, -13.6, -13.5]}, {"atom": "Cl268", "isotope": "Cl-35", "isotropic": 5.0, "principal_values": [1.6, 1.9, 11.4]}], "localised_orbitals": [{"eV": 3.91, "spin": "up", "filling": 1.0, "share_on_the_near_atoms": 0.47, "largest_shares": {"Hf41": 0.3, "Hf46": 0.23, "O94": 0.08, "O265": 0.05}}], "included_correction_for_periodic_images_eV": 0.0}, {"charge": "−1", "net_spin_moment_mu_B": 0, "atoms": [{"atom": "Cl268", "bonds_angstrom": {"Si152": 2.094, "Hf46": 2.774}, "bond_angles_degrees": [107.2], "iao_charge": -0.2}, {"atom": "Hf36", "bonds_angstrom": {"O88": 1.989, "O92": 2.022, "O122": 2.092, "O106": 2.105, "O73": 2.118, "O62": 2.281}, "iao_charge": 1.54, "iao_charge_in_the_clean_stack": 1.55}, {"atom": "O117", "bonds_angstrom": {"Hf45": 2.08, "Hf47": 2.113, "Hf31": 2.299}, "bond_angles_degrees": [105.0, 115.0, 125.6], "iao_charge": -0.83, "iao_charge_in_the_clean_stack": -0.84}, {"atom": "Hf45", "bonds_angstrom": {"O249": 1.928, "O124": 2.044, "O117": 2.08, "O255": 2.132, "O98": 2.196, "O106": 2.247}, "iao_charge": 1.54, "iao_charge_in_the_clean_stack": 1.57}, {"atom": "O138", "bonds_angstrom": {"Si166": 1.678, "Hf41": 2.137, "Hf47": 2.301}, "bond_angles_degrees": [103.9, 104.5, 151.1], "iao_charge": -0.88, "iao_charge_in_the_clean_stack": -0.86}, {"atom": "Hf47", "bonds_angstrom": {"O241": 1.933, "O245": 2.019, "O129": 2.067, "O117": 2.113, "O138": 2.301, "O105": 2.417}, "iao_charge": 1.61, "iao_charge_in_the_clean_stack": 1.64}, {"atom": "O265", "bonds_angstrom": {"Si152": 1.645, "Hf48": 2.143, "Hf41": 2.32}, "bond_angles_degrees": [99.9, 101.7, 140.8], "iao_charge": -0.87, "iao_charge_in_the_clean_stack": -0.84}, {"atom": "Hf48", "bonds_angstrom": {"O233": 1.992, "O121": 2.073, "O116": 2.107, "O265": 2.143, "O109": 2.167, "O253": 2.181, "O248": 2.303}, "iao_charge": 1.56, "iao_charge_in_the_clean_stack": 1.55}], "new_bonds_angstrom": {"Hf41–O138": 2.14, "Hf46–O145": 2.01, "Hf46–Cl268": 2.77, "Hf48–O265": 2.14, "Si152–O265": 1.64, "Si152–Cl268": 2.09, "Si189–O233": 1.79}, "broken_bonds_angstrom": {"Hf36–O117": 2.84, "Hf45–O138": 4.24, "Hf47–O265": 4.08, "Hf48–O145": 3.77, "O145–Si152": 2.64, "Si152–O233": 3.27, "Si166–O265": 3.11}, "largest_move_of_a_host_atom_angstrom": {"within 5 Å": 2.74, "beyond": 0.54}, "localised_orbitals": [{"eV": 0.79, "spin": "both", "filling": 1.0, "share_on_the_near_atoms": 0.77, "largest_shares": {"O145": 0.4, "Cl268": 0.21}}, {"eV": 1.11, "spin": "both", "filling": 1.0, "share_on_the_near_atoms": 0.54, "largest_shares": {"Si152": 0.21, "Si166": 0.18, "O145": 0.1, "Cl268": 0.1}}], "included_correction_for_periodic_images_eV": 0.1}], "higher_forms_with_the_passivant": {"charge +1": {"r²SCAN": [{"eV_higher": 0.6, "net_spin_moment_mu_B": 0, "new_bonds_angstrom": {"Hf41–Cl268": 2.82, "Hf46–Cl268": 2.81, "Si152–Cl268": 2.08}}, {"eV_higher": 0.95, "net_spin_moment_mu_B": 0, "new_bonds_angstrom": {"Hf46–Cl268": 2.82, "Si152–O265": 1.64, "Si152–Cl268": 2.06, "Si189–O233": 1.83}, "broken_bonds_angstrom": {"Hf47–O265": 3.45, "Si152–O233": 3.31}}, {"eV_higher": 1.09, "net_spin_moment_mu_B": 0, "new_bonds_angstrom": {"Hf41–Cl268": 2.55, "Hf46–Cl268": 2.67, "Hf48–O93": 2.4, "Si152–O232": 1.88, "Si152–Cl268": 2.48}, "broken_bonds_angstrom": {"Hf41–O145": 3.39, "Hf48–O233": 4.08, "Hf48–O248": 3.1}}]}, "charge 0": {"r²SCAN": [{"eV_higher": 0.29, "net_spin_moment_mu_B": 1, "new_bonds_angstrom": {"Hf41–Cl268": 2.56, "Hf46–Cl268": 2.48, "Si152–O265": 1.7, "Si189–O233": 1.83}, "broken_bonds_angstrom": {"Hf47–O265": 3.25, "Si152–O233": 3.84}}, {"eV_higher": 0.82, "net_spin_moment_mu_B": 1, "new_bonds_angstrom": {"Hf41–Cl268": 2.63, "Hf46–Cl268": 2.85, "Si152–Cl268": 2.35}}, {"eV_higher": 0.92, "net_spin_moment_mu_B": 1, "new_bonds_angstrom": {"Hf41–Cl268": 3.08, "Si152–Cl268": 2.05, "Si161–O249": 1.85}}, {"eV_higher": 1.0, "net_spin_moment_mu_B": 1, "new_bonds_angstrom": {"Hf41–Cl268": 2.73, "Hf46–Cl268": 2.84, "Si152–Cl268": 2.09}}, {"eV_higher": 1.05, "net_spin_moment_mu_B": 1, "new_bonds_angstrom": {"Si152–Cl268": 2.05, "Si189–O233": 1.84}, "broken_bonds_angstrom": {"Si152–O233": 2.79}}, {"eV_higher": 1.18, "net_spin_moment_mu_B": 1, "new_bonds_angstrom": {"Hf41–Cl268": 3.05, "Hf46–Cl268": 2.9, "Si152–O265": 1.63, "Si152–Cl268": 2.07, "Si189–O233": 1.82}, "broken_bonds_angstrom": {"Hf47–O265": 3.32, "Si152–O233": 3.43}}]}, "charge −1": {"r²SCAN": [{"eV_higher": 0.57, "net_spin_moment_mu_B": 0, "new_bonds_angstrom": {"Hf41–Cl268": 2.54, "Hf46–Cl268": 2.48, "Si189–O233": 1.83}, "broken_bonds_angstrom": {"Si152–O233": 3.86}}, {"eV_higher": 0.82, "net_spin_moment_mu_B": 0, "new_bonds_angstrom": {"Hf41–Cl268": 2.52, "Hf46–Si152": 2.89, "Hf46–Cl268": 2.69}}, {"eV_higher": 0.88, "net_spin_moment_mu_B": 0, "new_bonds_angstrom": {"Hf46–Si152": 3.01, "Si152–Cl268": 2.12, "Si189–O233": 1.84}, "broken_bonds_angstrom": {"Si152–O233": 2.72}}, {"eV_higher": 1.41, "net_spin_moment_mu_B": 0, "new_bonds_angstrom": {"Hf41–O138": 2.21, "Hf46–Cl268": 2.67, "Si152–O265": 1.62, "Si152–Cl268": 2.05, "Si189–O233": 1.79}, "broken_bonds_angstrom": {"Hf45–O138": 4.24, "Hf47–O265": 4.69, "Si152–O233": 3.08}}, {"eV_higher": 2.06, "net_spin_moment_mu_B": 0, "new_bonds_angstrom": {"Hf41–Cl268": 3.07, "Si152–Cl268": 2.05, "Si161–O249": 1.79}}]}}, "charges_tried_and_not_held_with_the_passivant": {"r²SCAN": {"+3": "a hole lay in the stack's own filled states, wholly or in part", "+2": "a hole lay in the stack's own filled states, wholly or in part", "−2": "an electron lay in the stack's own empty states, wholly or in part", "−3": "an electron lay in the stack's own empty states, wholly or in part", "−4": "an electron lay in the stack's own empty states, wholly or in part"}}, "run_times": ["r²SCAN relaxation in our DFT code, 50 runs (266 to 267 atoms): 122 to 3,248 s each on 16 vCPUs (AMD EPYC, AMD EPYC 9755, Intel Xeon, Intel Xeon 6975P-C).", "search of the defect's forms with the learned potential PET-MAD, 4 runs (266 to 267 atoms): 340 to 525 s each on 16 vCPUs (AMD EPYC, Intel Xeon).", "r²SCAN single point with a search for lower states in our DFT code, 12 runs (266 to 267 atoms): 174 to 1,080 s each on 32 vCPUs (AMD EPYC, Intel Xeon).", "r²SCAN rough single points on the proposed forms in our DFT code, 4 runs (266 to 267 atoms): 158 to 360 s each on 16 vCPUs (AMD EPYC, Intel Xeon, Intel Xeon 6975P-C).", "relaxations with a learned potential, and not DFT, 16 runs (266 to 267 atoms): 7 to 18 s each on one shared H100.", "HSE06 relaxation in our DFT code (267 atoms): 445 s on 32 vCPUs (AMD EPYC).", "HSE06 single point with a search for lower states in our DFT code, 5 runs (266 to 267 atoms): 61 to 228 s each on one H200.", "HSE06 relaxation in our DFT code, 3 runs (266 atoms): 27 to 49 s each on one H200.", "HSE06 relaxation in our DFT code, 6 runs (266 to 267 atoms): 22 to 43 s each on one H100.", "HSE06 single point with a search for lower states in our DFT code, 4 runs (266 to 267 atoms): 64 to 67 s each on one H100.", "HISS single point with a search for lower states in our DFT code, 4 runs (266 to 267 atoms): 80 to 98 s each on one H200.", "HISS single point with a search for lower states in our DFT code, 5 runs (266 to 267 atoms): 78 to 273 s each on one H100.", "TASK single point with a search for lower states in our DFT code, 5 runs (266 atoms): 306 to 1,218 s each on 32 vCPUs (AMD EPYC).", "TASK single point with a search for lower states in our DFT code (267 atoms): 20 s on one H200.", "TASK single point with a search for lower states in our DFT code, 3 runs (267 atoms): 19 to 21 s each on one H100.", "r²SCAN relaxation in our DFT code (267 atoms): 16 s on one H100."]}